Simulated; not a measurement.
{"material": "amorphous Sb₄₂Se₅₈", "nominal_atomic_percent": {"Sb": 42.0, "Se": 58.0}, "how_its_cells_were_made": "A learned potential (a NEP) cooled 6 melts of about 100 atoms (starting temperature 1200 K) at 0.7 to 2.1 K/ps, under 0.3 GPa, and another, PET-MAD, annealed them. VASP, in r²SCAN+rVV10 without spin, then relaxed each glass's atoms and volume at 0 K. The melts were cooled under a load, which was chosen to bring six trial glasses near their measured densities. So fast a quench leaves more disorder than a real glass has, and the composition may really crystallise or unmix.", "remarks": ["Some of these results are doubtful; see the notes after them."], "cell": "Number 3 of 5. One cell's values scatter about the glass's.", "atoms_in_the_cell": {"Sb": 42, "Se": 58}, "structure": {"method": "A learned potential's quench, last relaxed in r²SCAN+rVV10 by our DFT code.", "cubic_cell_side_angstrom": 14.578, "positions_angstrom": {"Sb": [[5.75, 13.3, 4.71], [0.68, 2.39, 13.92], [13.33, 10.35, 9.8], [9.93, 0.98, 2.67], [12.65, 5.22, 12.66], [0.32, 3.26, 10.84], [1.22, 2.15, 2.38], [0.98, 1.89, 7.38], [9.34, 7.01, 7.49], [1.1, 7.14, 9.98], [12.65, 0.99, 14.09], [1.01, 11.02, 13.33], [2.24, 5.14, 5.64], [11.93, 2.12, 7.31], [5.38, 5.33, 0.29], [2.83, 13.85, 4.13], [13.35, 3.5, 4.19], [6.7, 3.58, 3.78], [4.38, 3.54, 11.79], [3.26, 10.44, 7.98], [6.63, 0.25, 11.26], [4.8, 6.97, 8.19], [9.57, 10.83, 4.44], [9.95, 4.73, 1.33], [8.7, 7.19, 13.18], [12.46, 8.02, 13.55], [0.17, 6.66, 2.15], [11.32, 13.6, 9.64], [13.36, 10.27, 4.4], [4.37, 14.23, 8.27], [6.31, 11.29, 1.69], [6.53, 10.96, 11.44], [4.26, 14.29, 0.35], [8.13, 1.26, 8.09], [10.05, 10.96, 12.44], [6.51, 7.13, 4.51], [11.6, 12.25, 1.2], [8.04, 4.25, 10.33], [3.7, 8.35, 13.15], [2.11, 9.92, 3.09], [12.87, 7.52, 7.22], [1.52, 14.08, 10.8]], "Se": [[0.13, 9.29, 7.68], [6.56, 13.86, 2.19], [11.86, 2.42, 1.59], [8.73, 10.38, 2.05], [8.2, 2.63, 1.51], [5.39, 11.98, 7.39], [8.81, 11.12, 10.16], [8.99, 1.19, 10.7], [10.86, 9.06, 7.97], [2.59, 1.94, 10.26], [3.61, 10.95, 13.56], [10.9, 3.16, 4.9], [12.26, 12.24, 11.93], [13.69, 0.83, 5.81], [10.2, 4.42, 13.27], [5.52, 10.77, 4.08], [10.26, 0.09, 7.05], [1.76, 14.17, 13.37], [1.92, 4.69, 2.77], [1.88, 11.55, 5.1], [2.92, 12.59, 1.87], [5.24, 5.24, 5.8], [10.83, 8.54, 11.59], [7.3, 1.56, 5.13], [8.51, 5.41, 4.39], [4.07, 7.46, 1.01], [1.47, 5.39, 11.91], [1.08, 8.36, 13.38], [12.87, 1.05, 9.81], [13.25, 6.3, 9.51], [5.66, 3.47, 9.52], [10.45, 7.71, 0.57], [2.57, 5.48, 8.47], [7.62, 8.59, 6.37], [7.64, 6.39, 1.04], [8.94, 3.7, 7.92], [3.88, 12.98, 10.49], [1.97, 13.92, 7.39], [9.85, 14.01, 0.48], [2.97, 2.64, 5.85], [5.85, 5.82, 12.38], [3.87, 8.53, 6.32], [12.59, 5.9, 3.3], [13.69, 13.8, 1.05], [14.28, 10.31, 1.96], [5.94, 1.87, 13.15], [7.16, 12.98, 13.02], [12.9, 12.21, 8.08], [7.07, 9.39, 13.46], [1.12, 11.09, 10.7], [14.27, 4.49, 6.47], [4.15, 8.93, 9.93], [8.04, 6.87, 9.74], [11.2, 8.84, 4.06], [13.86, 4.55, 0.23], [3.8, 1.68, 2.01], [0.68, 8.08, 4.49], [11.55, 12.58, 3.83]]}}, "density": {"method": "The volume that VASP's r²SCAN+rVV10 gave after the learned potential's quench.", "known_error": "It was about 4% under the measured density in 32 chalcogenide glasses and films.", "g_per_cm3": 5.2}, "thermal_conductivity": {"method": "Calculated by the harmonic theory of Allen and Feldman, in r²SCAN+rVV10 without spin, by our plane-wave PAW DFT code. That relaxed the cell's atoms again at its volume, to 0.003 eV/Å, and found its force constants by perturbation theory, at 300 eV and Γ. They were interpolated to 4×4×4 wavevectors, with the long-ranged forces of the Born charges. A mode's diffusivity sums its couplings to the others by the heat flux, and we gave that sum's delta function a Gaussian's standard deviation of 0.33 meV, which is four spacings of the lower half of the modes. The modes have Bose–Einstein statistics, and the structure is frozen at every temperature. Anharmonicity, the long free paths of sound waves, any electrons' heat and a film's interfaces are left out.", "known_error": "It usually reads low, and it failed its check on changes. For about 35 chalcogenide glasses and films at room temperature, it gave a median of about 0.75 of the measured value, and 0.6 to 1.15 for eight in ten. Most bulk selenides read about 0.7, as did Ge₂Sb₂Te₅, the best-measured film, while one laboratory's films and two Te-rich glasses mostly read high. It followed the changes among bulk Ge–Ga–Se glasses, but among like tellurides it did worse than assuming none. Other temperatures are unchecked, and many such glasses soften or crystallise below 600 K.", "at_300_k_w_per_m_k": 0.181, "along_x_y_and_z_at_300_k_w_per_m_k": [0.195, 0.189, 0.159], "by_temperature_w_per_m_k": {"100 K": 0.161, "150 K": 0.173, "200 K": 0.177, "250 K": 0.18, "300 K": 0.181, "400 K": 0.182, "500 K": 0.183, "600 K": 0.183}}, "dielectric_response": {"method": "Perturbation theory in r²SCAN+rVV10 by our DFT code, on one shifted k-point, with the ions' part from the harmonic modes at Γ. One soft mode can dominate that part in a cell.", "known_error": "These weren't checked against measurements, and defect levels in a quenched cell's gap can inflate them. In 99 chalcogenide cells the electronic constant was a median 6% above that of a method in VASP, and the static one 9%. In this cell, the program warned that the k-points may be too few for this response.", "electronic_dielectric_constant": 11.2, "static_dielectric_constant": 33.0, "mean_born_charges_e": {"Sb": 3.03, "Se": -2.19}}, "notes_on_the_results": {"remarks": ["3 of the 6 melts showed Bragg peaks at first, and ended amorphous only when cooled again, faster.", "1 of the 6 melts ended with crystallites or stacked layers, and is left out."]}, "run_times": ["r²SCAN+rVV10 relaxation, perturbation theory with a field and Allen–Feldman sums in our DFT code (100 atoms): 1,122 s on 16 vCPUs (AMD EPYC)."]}